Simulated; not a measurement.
{"formula": "CaPd2Au3", "space_group": "P6/mmm", "property": "optical response and colour of a metal", "method": {"name": "r²SCAN", "program": "dft", "known_error": "In our tests on 21 metals, its reflectance near 633 nm missed the measured one by 4 percentage points in the median, but by 19 to 28 in copper, TiN and AuAl₂, and in an earlier test by 38 in VN."}, "notes": ["The spectrum is that of independent particles, without local fields or spin–orbit coupling. The free electrons' damping isn't calculated, but taken as 0.1 eV. The transitions between bands are smeared by 0.1 eV, and their lifetimes, which would smooth peaks and dips, are left out.", "A reflectance is a flat surface's at normal incidence, and the colour is that of its mirror reflection in daylight. They and ε are means over polarisations. The film is free-standing and has that mean ε, and the sunlight is AM1.5G. The sphere is far smaller than the wavelength, and a value for a range is a mean over photon energy.", "r²SCAN puts the filled d bands of Au too high, so any transitions from them begin too low, in a true metal by some tenths of an eV.", "The lowest plasmon is taken as the first energy at which ε₁ rises through zero with an ε₂ under 2, or under 5 if that zero is sharp."], "values": {"unscreened_plasma_energy_of_free_electrons_eV": 5.22, "least_unscreened_plasma_energy_over_polarisations_eV": 5.03, "polarisation_of_plasmon_and_onset": "none, as they are those of the mean ε", "lowest_plasmon_eV": null, "interband_onset_eV": null, "reflectance_percent": {"450 nm": 51, "550 nm": 50, "633 nm": 57, "650 nm": 57}, "permittivity_at_633_nm": {"ε1": -5.5, "ε2": 15}, "interband_ε2": {"0.5 eV": 18, "0.75 eV": 33, "1 eV": 18, "1.25 eV": 26, "1.5 eV": 26, "2 eV": 14, "3 eV": 11, "5 eV": 4.2}, "plasmonic_quality_−ε1/ε2_at_633_nm": 0.38, "colour_CIELAB": {"L*": 77, "a*": 4, "b*": 1, "C*": 4}, "sunlight_absorbed_by_an_opaque_piece_percent": 40, "daylight_through_a_10_nm_film_percent": 32, "width_of_hyperbolic_range_eV": 0.0, "absorption_of_a_small_sphere_in_water_um2_per_um3": {"400 to 700 nm": 20, "700 to 1350 nm": 6.4}, "mean_interband_ε2_from_800_to_2500_nm": 25}, "structure": {"cell": {"a": 5.454, "c": 4.551}, "sites": [["Ca", "1a", 0, 0, 0], ["Pd", "2c", "1/3", "2/3", 0], ["Au", "3g", 0.5, 0, 0.5]], "relaxed_in": "r²SCAN", "starting_structure": "a calculated one, made by putting other elements into a structure from the Materials Project or the Crystallography Open Database and relaxing it with the learned potential PET-OMat"}, "ground_state": {"method": "r²SCAN", "program": "dft", "energy_above_hull_meV_per_atom": 5, "magnetic_order": "none"}, "notes_on_the_results": {"notes": ["The free electrons' plasma energy is 5.22 eV (5.3 across c and 5.0 along c). The mean ε₁ first rises through zero at 1.19 eV, but with an ε₂ of 24 that is too damped to count as a plasmon. The mean ε has no plasmon up to 24 eV. By axis, the lowest plasmons are: none under 8 eV (a zero at 2.35 eV is too damped) across c and 5.97 eV (a zero at 0.94 eV is too damped) along c.", "Up to 8 eV, the mean ε₂ of the transitions between bands has local peaks of 35 at 0.7 eV and 31 at 1.4 eV. It is already over 1 at 0.3 eV, the lowest energy that is looked at, so no onset is given.", "At 633 nm, by axis, ε is −2.4 + 14i across c and −12 + 16i along c. Depending on the polarisation, it reflects 51% across c and 68% along c, a contrast of 16 points by the unrounded values.", "The absorption of a small sphere of it in water has no strong, clear peak between 0.5 and 5 eV, but rises to 89 μm² per μm³ by 5 eV. The sphere's plasmon needs ε₁ near −3.5 and a small ε₂.", "From 5.97 eV to 6.49 eV, ε₁ is negative for one polarisation and positive for another, and that is the widest of several such stretches. But to count as hyperbolic it has to be larger in size than ε₂ in both, and no such range is 0.05 eV wide. Within that stretch it comes nearest at 6.14 eV, where ε is −0.69 + 3.1i across c and 0.46 + 2.0i along c."]}, "run_times": {"this_property": ["r²SCAN single point with independent-particle optics (6 atoms, 640 k-points, 102 bands, k·p interpolation between the k-points): 71 s on 4 vCPUs (AMD EPYC)."]}}